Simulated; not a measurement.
{"formula": "Cs2Ag2SeS", "space_group": "P2_1/m", "property": "orbital make-up of the electronic states", "method": {"name": "r²SCAN+rVV10, with Löwdin's projections of the states", "program": "our DFT code", "known_error": "In our tests on 61 crystals, our DFT code and VASP agreed within 0.05 eV on a centre and 1 point on a share nine times in ten, but another choice of orbitals often changes a share by 10 to 60% of itself, and typically moves a centre by 0.1 eV, or by 0.3 for an early metal's d and 0.7 for a metal's p."}, "notes": ["Our DFT code projects the states on free atoms' orbitals, made orthogonal by Löwdin's method, and our own script averages over energy, so counts and shares are approximate.", "A shell's centre is the mean energy of the middle 80% of its filled states, over all its element's atoms, and its marks are the means around their 10% and 90% points. Its count includes its share of the bonds, so a formally empty shell has one too.", "Energies are from the valence-band top, and states are counted down to −12 eV, or −17 for Cs 5p, Se 4p and S 3p. A shell may have gaps between its marks, so its centre is a mean and needn't be a level. Weight in a distant band can pull a mark far out, and the centre too.", "The shares of the highest filled and the lowest empty state are means over any states that are degenerate with them. Those within 0.3 eV can differ, since a flatter band nearby can outweigh that state.", "The empty d shell of Cs isn't projected on, so the other atoms' shares take in part of that weight.", "These states are calculated without spin–orbit coupling, which would split Cs 5p and Se 4p.", "The remaining notes are on the crystal's structure and ground state.", "r²SCAN+rVV10 puts Cu's and Ag's filled d levels too high, so such a compound's gap is typically 0.6 to 1.1 eV too narrow, and can close."], "caution": "Some of these results are doubtful; see the notes after them.", "values": {"filled_shells": {"Cs 5p": {"electrons_per_atom": 6.0, "centre_eV": -8.13, "lower_mark_eV": -8.3, "upper_mark_eV": -8.0}, "Ag 4d": {"electrons_per_atom": 9.8, "centre_eV": -3.41, "lower_mark_eV": -4.3, "upper_mark_eV": -2.1}, "Se 4p": {"electrons_per_atom": 5.1, "centre_eV": -1.4, "lower_mark_eV": -4.2, "upper_mark_eV": -0.3}, "S 3p": {"electrons_per_atom": 5.1, "centre_eV": -1.6, "lower_mark_eV": -4.4, "upper_mark_eV": -0.3}}, "shares_within_0.3_eV_of_the_valence_band_top_percent": {"Se 4p": 38, "S 3p": 34, "Ag 4d": 20, "the rest": 8}, "shares_within_0.3_eV_of_the_conduction_band_bottom_percent": {"Se 4p": 8, "Ag 4d": 6, "S 3p": 5, "the rest": 81}, "shares_of_the_highest_filled_state_percent": {"S 3p": 46, "Se 4p": 35, "Ag 4d": 14, "the rest": 5}, "shares_of_the_lowest_empty_state_percent": {"Ag 4d": 10, "Se 4p": 8, "S 3p": 5, "the rest": 78}}, "structure": {"cell": {"a": 6.712, "b": 5.957, "c": 12.027, "beta": 89.38}, "sites": [["Cs", "2e", 0.0065, 0.25, 0.6637], ["Cs", "2e", 0.4622, 0.25, 0.1528], ["Ag", "2a", 0, 0, 0], ["Ag", "2d", 0.5, 0, 0.5], ["Se", "2e", 0.7402, 0.25, 0.404], ["S", "2e", 0.7694, 0.25, 0.9203]], "relaxed_in": "r²SCAN+rVV10", "starting_structure": "a calculated one from the Open Quantum Materials Database"}, "ground_state": {"method": "r²SCAN+rVV10", "program": "our DFT code", "energy_above_hull_meV_per_atom": 28, "magnetic_order": "none"}, "notes_on_the_results": {"notes": ["The highest energy at which Cs 5p holds most of the states is −7.95 eV, and the next band begins 3.05 eV above that.", "The rest of the states lies in shells that aren't named, such as most elements' outer s, or in no orbital, as between the atoms. At the conduction-band bottom it is so large that the named shells are a poor description. Most metals' empty p shells aren't projected on, so their neighbours' counts and shares take in part of that weight."]}, "run_times": {"this_property": ["Our DFT code, r²SCAN+rVV10 single point with density of states (12 atoms, 60 k-points, 450-point k-mesh for the density of states): 74 s on 16 vCPUs (Intel Xeon)."]}}